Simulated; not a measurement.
{"formula": "Ti3Ni4P4", "space_group": "Pm", "property": "surface energy and work function", "of": {"face": "(1 0 0)", "terminations": ["half a plane of Ti, with Ni at 0.68 Å and 2 P at 1.29 Å beneath it as cut", "half a plane of Ti, with Ni at 1.01 Å beneath it as cut"]}, "method": {"name": "r²SCAN on a slab", "program": "dft", "known_error": "In our r²SCAN tests, work functions were 0.2 eV too low on average and up to 0.7 (37 faces of 16 crystals), and five elements' mean surface energies within 21% of measurement; compounds' are untested."}, "notes": ["The slab has no spin, so any moment that Ni would take up at the face is left out.", "The surface stress is rough: in our test on one face of a metal, it went from 0.8 to 1.9 N/m with the mesh and the thickness.", "The cut leaves half of one plane on each side, and a face that ends in a whole plane can have very different values.", "The cut breaks 12.5 Ti–Ni (2.74 to 2.82 Å), 10.4 Ti–P (2.41 to 2.57 Å), 8.3 Ni–Ni (2.58 Å), 8.3 Ni–P (2.28 to 2.31 Å) and 4.2 Ti–Ti (3.14 to 3.19 Å) bonds per nm², for the two new faces together.", "The slab's two sides differ, so its energy and stress are their means, and any pair of numbers is in the order of the terminations.", "The slab is bare and stoichiometric. A learned potential (PET-OMat) chose its cut and starting positions, from which r²SCAN relaxed it, with its middle held. A reconstruction may have been missed, and no other thickness was tried."], "values": {"mean_surface_energy_J_per_m2": 1.71, "work_function_eV": [3.26, 3.15], "mean_tensile_surface_stress_averaged_over_directions_N_per_m": -0.5, "outer_atoms_move_out_from_slab_middle_A": [{"Ti": -0.25}, {"Ti": -0.35}]}, "structure": {"cell": {"a": 5.988, "b": 3.542, "c": 6.785, "beta": 90.17}, "sites": [["Ti", "1a", 0, 0, 0], ["Ti", "1a", 0.4955, 0, 0.85], ["Ti", "1b", 0.5505, 0.5, 0.4887], ["Ni", "1a", 0.3922, 0, 0.2319], ["Ni", "1a", 0.8859, 0, 0.6092], ["Ni", "1b", 0.1685, 0.5, 0.7271], ["Ni", "1b", 0.6647, 0.5, 0.1121], ["P", "1a", 0.2579, 0, 0.5403], ["P", "1a", 0.7781, 0, 0.2955], ["P", "1b", 0.2845, 0.5, 0.0544], ["P", "1b", 0.7908, 0.5, 0.7966]], "relaxed_in": "r²SCAN", "starting_structure": "a calculated one from the Open Quantum Materials Database", "slab": {"atoms": 44, "thickness_A": 12.0, "surface_cell": {"a": 6.79, "b": 7.08, "gamma": 90.0}}}, "ground_state": {"method": "r²SCAN", "program": "dft", "energy_above_hull_meV_per_atom": 0, "magnetic_order": "none"}, "notes_on_the_results": {"notes": ["Another cut of this face gives 1.78 J/m², as the mean of its two sides."]}, "run_times": {"this_property": ["The learned potential PET-OMat, first guess at the structure, which DFT may not use (11 atoms): 11 s on 4 vCPUs (Intel Xeon).", "The learned potential PET-OMat, screening and relaxations of candidate slabs, 3 runs (at most 112 atoms): from 61 s (1 face) to 6.3 min (14 faces) on 16 vCPUs (AMD EPYC), summing to 8.6 min.", "r²SCAN relaxation in a fixed cell, 6 runs (cell with vacuum, 5 steps): from 33 s (22 atoms, 66 k-points) to 1.9 min (33 atoms, 44 k-points) on 16 vCPUs, summing to 7.1 min.", "r²SCAN single point, 12 runs: from 16 s (11 atoms, 1,408 k-points) to 4.3 min (66 atoms, 48 k-points, cell with vacuum) on 16 vCPUs, summing to 18 min.", "Together these used 8.9 vCPU-hours.", "These runs were for 6 cuts of its faces together."]}}